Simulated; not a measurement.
{"material": "amorphous SiO₂/largely crystalline HfO₂ with an oxide layer of 75% Ga and 25% Nd", "family": "dipole layers between amorphous silica and largely crystalline hafnia", "design": {"dopant": "Ga", "codopant": "Nd", "share": 25}, "added_cations_1e14_per_cm2": {"Ga": 5.44, "Nd": 1.81}, "method": "Learned potentials made this structure. NEP89 quenched the two films, and PET-MAD relaxed them, and then, with every mass set to 25 u, melted the middle of the stack at 5000 K, held it at 3200 K for 4.5 ps, cooled it to 1400 K in 9 ps and then to 100 K, and relaxed it. r²SCAN in our DFT code at 500 eV (PAW, Γ point, dipole correction) then relaxed it for up to 12 steps, towards 0.12 eV/Å. Atoms tagged 0 stayed where the potentials put them, and those tagged 2 moved as one body. The undoped stacks' and crystalline oxides' values were calculated beforehand in our DFT code, with the same PAW files. A threshold shift is the vacuum step of a blank, which is the same stack with a layer of HfO₂, less this stack's. The learned potential is poor for open 4f shells, so it melted La in place of Nd, and only the DFT relaxation tells the two apart. There Nd is trivalent, with its 4f electrons held in the core, so their levels are left out of the gap.", "check_against_measurements": "This method missed its check: for six elements, differences between mean shifts were 0.32 V off, where 0.25 was allowed and predicting no change gives 0.44. That supports a large change's direction, and not its size. The other quantities are unchecked. No measured shift was compared for Ga. No measured shift was compared for Nd.", "limits": "There is no silicon channel, gate metal or fixed charge, and the layer was put at the interface by hand. The potentials have no explicit long-range electrostatics. PET-MAD's energies favour large dipoles more than r²SCAN's do, so it probably exaggerates differences between layers. The slab's free faces can set its gap. The melt's height is fixed by an assumed volume for each oxide, which the added thickness mostly repeats.", "note": "This is one small glass. Its step scatters from glass to glass by 0.6 to 1.2 V, depending on the layer, so only the mean of many is a prediction. A state's shares are as our DFT code divides it among the atoms, and another division would give other shares.", "caution": "Some of these results are doubtful; see the notes after them.", "zero_of_the_shifts": "The blank only adds HfO₂ to HfO₂, which should shift nothing, yet its vacuum step lies 0.26 ± 0.05 V from that of the stack with no layer, for an unknown cause. So the zero of these shifts is unsure by about that much, and those from the blank were mostly more negative than the measured ones. This layer's mean shift is negative from the blank and positive from the stack with no layer, so the calculation doesn't show which way it moves a threshold.", "threshold_shift_of_all_cells_V": {"mean": -0.177, "standard_error": 0.075, "cells": 128, "mean_from_the_stack_with_no_layer": 0.088}, "r2SCAN": {"vacuum_step_hafnia_less_silica_eV": -1.167, "slab_gap_eV": 3.589, "highest_filled_state_shares": {"Si": 0.0, "O": 0.95, "Hf": 0.02, "Nd": 0.0, "Ga": 0.03}, "lowest_empty_state_shares": {"Si": 0.09, "O": 0.58, "Hf": 0.02, "Nd": 0.02, "Ga": 0.29}, "threshold_shift_V": -0.226, "largest_force_left_eV_per_angstrom": 0.159, "dopants": {"Ga": {"effective_coordination_number": 3.91, "oxygen_bond_angstrom": 1.871, "share_of_its_oxygens_on_Si": 0.29, "share_of_its_oxygens_on_Hf": 0.71}, "Nd": {"effective_coordination_number": 5.27, "oxygen_bond_angstrom": 2.366, "share_of_its_oxygens_on_Si": 0.25, "share_of_its_oxygens_on_Hf": 0.67}}, "Si_O_Si_bridges": 44, "oxygens_on_one_Si": 8, "O_O_bonds": 0}, "structure_from_the_learned_potentials": {"cell_angstrom": [10.5, 10.5, 29.0], "elements": "Si O O O O O O O O O Si Si O Si O O O O O Si O O Si Si Si O O Si O O O O O Si Si Si Si O O O Si O Si O O Si O Si O O O O O O O Si Si O O Si O Si Si O O Si O O O O O Si Hf Hf O Hf Hf O O O Hf O Hf O O O O O O O O O O O Hf Hf O O O O O O O O O O O Hf O O O Hf O Hf Hf O Hf O O Hf O Hf Hf O O Hf O O Hf O O Hf Hf O Hf O O O Hf O Hf O O Hf O O Nd Ga O O O Ga O O Ga Ga Ga O Ga O Nd O O O", "tags": "01001000000011111010000110011010001111010101011010101011001001100001111011121212221222222221112211222112122112121211121212221112211121211112122111111111111111111111", "positions_angstrom": [[1.001, 0.464, 6.386], [9.072, 5.506, 12.443], [0.733, 9.462, 5.759], [10.414, 1.648, 6.044], [0.735, 0.403, 12.641], [9.079, 9.995, 8.723], [3.467, 5.588, 7.598], [7.79, 6.24, 5.398], [2.524, 7.428, 5.773], [0.857, 7.606, 7.711], [3.625, 1.691, 6.849], [9.263, 5.832, 5.98], [0.181, 1.242, 10.2], [7.926, 2.109, 11.781], [3.053, 6.985, 19.227], [3.85, 2.773, 12.097], [6.747, 6.11, 11.97], [1.061, 4.887, 7.947], [9.506, 2.234, 12.288], [0.24, 6.236, 8.34], [2.949, 3.075, 7.336], [9.174, 3.035, 8.077], [0.988, 7.881, 6.108], [7.8, 4.903, 11.635], [2.852, 3.829, 11.407], [4.939, 6.402, 5.449], [7.831, 2.153, 6.02], [4.07, 10.26, 14.678], [0.346, 6.596, 9.969], [4.55, 7.909, 7.53], [5.063, 1.25, 10.635], [6.599, 3.22, 8.077], [0.977, 0.293, 7.991], [2.572, 4.368, 8.21], [0.428, 1.784, 11.697], [0.061, 10.453, 9.235], [0.398, 7.964, 10.919], [7.115, 9.041, 10.558], [10.41, 6.859, 5.388], [4.906, 8.152, 12.078], [3.802, 6.824, 6.565], [7.228, 3.515, 12.241], [9.294, 2.764, 6.454], [7.999, 4.717, 9.999], [5.089, 1.95, 6.182], [5.569, 8.465, 10.672], [2.894, 4.118, 9.801], [7.906, 3.385, 9.054], [1.409, 3.083, 11.708], [3.947, 0.714, 8.083], [7.412, 0.805, 12.503], [9.305, 6.053, 7.605], [0.717, 9.196, 9.944], [6.349, 5.993, 7.56], [9.53, 8.215, 11.711], [4.207, 1.204, 12.011], [7.565, 9.588, 9.053], [6.233, 4.165, 5.623], [1.586, 8.305, 12.052], [6.339, 5.727, 5.953], [6.504, 0.295, 8.828], [4.968, 0.353, 9.284], [2.017, 9.8, 12.562], [2.498, 0.951, 5.938], [7.126, 8.416, 8.034], [6.422, 2.822, 6.49], [9.533, 4.225, 5.728], [3.377, 5.195, 12.222], [5.594, 7.062, 9.815], [4.688, 0.713, 13.477], [4.566, 9.382, 9.801], [5.906, 7.376, 8.265], [3.475, 0.146, 18.028], [8.704, 2.888, 19.527], [3.697, 6.163, 16.308], [8.604, 6.956, 23.183], [3.441, 5.32, 18.194], [1.6, 8.21, 21.599], [3.418, 9.427, 19.965], [1.604, 0.236, 21.794], [3.353, 9.623, 22.083], [5.103, 8.211, 21.601], [6.969, 5.478, 17.646], [10.356, 5.806, 23.607], [3.353, 3.0, 23.554], [8.603, 5.484, 21.797], [10.353, 8.246, 23.556], [5.102, 2.96, 21.598], [6.849, 2.998, 23.553], [6.852, 8.249, 23.559], [3.354, 0.56, 23.607], [9.3, 0.673, 16.031], [5.383, 1.005, 18.491], [6.609, 1.555, 15.825], [3.353, 4.371, 22.083], [10.353, 9.621, 22.085], [1.563, 4.593, 18.024], [1.383, 5.16, 14.352], [10.354, 2.998, 23.552], [6.852, 0.559, 23.612], [1.604, 2.961, 21.598], [6.628, 7.097, 16.587], [3.966, 3.362, 15.024], [3.354, 5.809, 23.61], [3.399, 4.126, 19.931], [8.602, 8.211, 21.601], [5.105, 0.235, 21.793], [8.374, 2.564, 16.299], [3.109, 1.652, 19.374], [5.102, 5.485, 21.794], [9.927, 6.007, 16.506], [6.853, 9.621, 22.087], [2.67, 9.654, 14.036], [1.605, 6.956, 23.181], [4.954, 2.686, 19.469], [6.857, 4.087, 16.142], [3.28, 5.073, 14.568], [8.602, 0.234, 21.798], [1.064, 1.846, 17.587], [5.104, 1.706, 23.181], [8.287, 6.272, 18.872], [8.603, 1.707, 23.183], [5.103, 6.956, 23.183], [6.852, 5.81, 23.607], [1.579, 9.708, 17.98], [4.969, 7.995, 19.473], [8.817, 3.97, 17.81], [10.354, 0.559, 23.608], [1.604, 1.708, 23.181], [0.164, 7.024, 19.139], [6.832, 8.887, 19.764], [1.575, 8.358, 19.49], [6.852, 4.372, 22.083], [10.307, 4.221, 19.913], [10.354, 4.372, 22.082], [4.885, 6.26, 14.121], [6.797, 3.686, 19.823], [9.531, 3.344, 14.961], [10.241, 0.391, 18.022], [1.606, 5.486, 21.791], [8.787, 8.104, 19.436], [3.349, 8.25, 23.553], [8.602, 2.96, 21.599], [1.454, 2.866, 19.27], [5.39, 6.118, 18.789], [3.764, 0.551, 16.068], [8.963, 10.322, 13.819], [10.365, 4.884, 15.211], [2.97, 0.208, 11.617], [7.916, 2.172, 10.156], [10.34, 9.459, 19.986], [5.38, 2.926, 16.028], [8.076, 8.323, 14.078], [4.754, 3.686, 17.711], [8.429, 7.193, 12.786], [4.943, 6.352, 12.318], [10.238, 5.433, 18.235], [8.887, 9.222, 17.836], [5.128, 7.346, 15.613], [10.334, 1.623, 19.734], [6.815, 10.042, 17.106], [4.712, 8.988, 17.785], [8.292, 1.436, 18.2], [5.133, 9.096, 15.073]]}, "structure_after_r2SCAN": {"cell_angstrom": [10.5, 10.5, 29.0], "elements": "Si O O O O O O O O O Si Si O Si O O O O O Si O O Si Si Si O O Si O O O O O Si Si Si Si O O O Si O Si O O Si O Si O O O O O O O Si Si O O Si O Si Si O O Si O O O O O Si Hf Hf O Hf Hf O O O Hf O Hf O O O O O O O O O O O Hf Hf O O O O O O O O O O O Hf O O O Hf O Hf Hf O Hf O O Hf O Hf Hf O O Hf O O Hf O O Hf Hf O Hf O O O Hf O Hf O O Hf O O Nd Ga O O O Ga O O Ga Ga Ga O Ga O Nd O O O", "tags": "01001000000011111010000110011010001111010101011010101011001001100001111011121212221222222221112211222112122112121211121212221112211121211112122111111111111111111111", "positions_angstrom": [[1.001, 0.464, 6.386], [8.778, 5.332, 12.714], [0.733, 9.462, 5.759], [10.414, 1.648, 6.044], [0.572, 0.337, 12.563], [9.079, 9.995, 8.723], [3.467, 5.588, 7.598], [7.79, 6.24, 5.398], [2.524, 7.428, 5.773], [0.857, 7.606, 7.711], [3.625, 1.691, 6.849], [9.263, 5.832, 5.98], [0.144, 1.247, 10.148], [7.841, 2.027, 11.732], [2.393, 6.461, 19.122], [3.788, 2.739, 11.988], [6.486, 5.962, 12.106], [1.061, 4.887, 7.947], [9.413, 2.244, 12.215], [0.24, 6.236, 8.34], [2.949, 3.075, 7.336], [9.174, 3.035, 8.077], [0.988, 7.881, 6.108], [7.552, 4.784, 11.729], [2.751, 3.786, 11.371], [4.939, 6.402, 5.449], [7.831, 2.153, 6.02], [3.834, 10.231, 14.625], [0.301, 6.554, 9.962], [4.55, 7.909, 7.53], [5.026, 1.163, 10.647], [6.599, 3.22, 8.077], [0.977, 0.293, 7.991], [2.572, 4.368, 8.21], [0.325, 1.76, 11.654], [0.049, 10.44, 9.224], [0.309, 7.894, 10.93], [7.111, 9.019, 10.55], [10.41, 6.859, 5.388], [4.882, 8.143, 12.074], [3.802, 6.824, 6.565], [7.018, 3.351, 12.216], [9.294, 2.764, 6.454], [7.922, 4.674, 10.101], [5.089, 1.95, 6.182], [5.569, 8.421, 10.674], [2.849, 4.093, 9.781], [7.906, 3.385, 9.054], [1.327, 3.029, 11.686], [3.947, 0.714, 8.083], [7.375, 0.69, 12.423], [9.305, 6.053, 7.605], [0.601, 9.169, 9.991], [6.349, 5.993, 7.56], [9.45, 8.025, 11.768], [4.082, 1.162, 11.955], [7.565, 9.588, 9.053], [6.233, 4.165, 5.623], [1.511, 8.238, 12.024], [6.339, 5.727, 5.953], [6.504, 0.295, 8.828], [4.962, 0.309, 9.274], [1.878, 9.766, 12.477], [2.498, 0.951, 5.938], [7.126, 8.416, 8.034], [6.422, 2.822, 6.49], [9.533, 4.225, 5.728], [3.136, 5.155, 12.208], [5.628, 7.031, 9.811], [4.487, 0.67, 13.439], [4.574, 9.33, 9.771], [5.906, 7.376, 8.265], [2.616, -0.118, 17.886], [8.05, 2.453, 19.31], [2.95, 5.884, 16.253], [7.916, 6.448, 22.976], [2.749, 4.834, 17.994], [0.913, 7.702, 21.391], [2.719, 8.959, 19.714], [0.916, -0.272, 21.586], [2.665, 9.114, 21.875], [4.415, 7.702, 21.393], [6.322, 5.209, 17.379], [9.668, 5.298, 23.399], [2.665, 2.491, 23.346], [7.916, 4.976, 21.59], [9.665, 7.738, 23.348], [4.414, 2.452, 21.39], [6.161, 2.49, 23.345], [6.165, 7.74, 23.351], [2.667, 0.051, 23.4], [8.966, 0.456, 15.917], [4.658, 0.484, 18.392], [6.0, 1.149, 15.699], [2.666, 3.863, 21.875], [9.665, 9.113, 21.878], [0.868, 4.07, 17.805], [0.789, 4.861, 14.152], [9.666, 2.49, 23.344], [6.164, 0.051, 23.404], [0.916, 2.453, 21.39], [5.978, 6.883, 16.474], [3.423, 3.246, 14.792], [2.666, 5.3, 23.402], [2.7, 3.658, 19.751], [7.914, 7.702, 21.393], [4.417, -0.273, 21.586], [7.684, 2.224, 16.121], [2.502, 1.158, 19.476], [4.414, 4.977, 21.586], [9.159, 5.55, 16.128], [6.165, 9.113, 21.88], [2.453, 9.617, 13.97], [0.917, 6.448, 22.973], [4.311, 2.206, 19.297], [6.113, 3.659, 16.098], [2.681, 4.946, 14.42], [7.914, -0.274, 21.59], [0.939, 1.114, 17.529], [4.416, 1.198, 22.973], [7.625, 5.828, 18.692], [7.915, 1.198, 22.975], [4.415, 6.448, 22.976], [6.164, 5.301, 23.4], [0.896, 9.108, 17.711], [4.25, 7.546, 19.228], [8.273, 3.535, 17.607], [9.666, 0.051, 23.4], [0.916, 1.2, 22.973], [-0.509, 6.546, 18.768], [6.136, 8.421, 19.493], [0.903, 7.827, 19.269], [6.164, 3.864, 21.875], [9.671, 3.717, 19.759], [9.666, 3.864, 21.874], [4.15, 6.404, 14.182], [6.136, 3.212, 19.628], [8.766, 2.978, 14.705], [9.659, -0.109, 17.77], [0.918, 4.978, 21.583], [8.114, 7.661, 19.209], [2.661, 7.741, 23.345], [7.914, 2.452, 21.391], [0.87, 2.415, 19.152], [4.708, 5.662, 18.529], [3.385, 0.55, 15.974], [8.884, 10.226, 13.733], [9.598, 4.575, 14.674], [2.829, 0.184, 11.538], [7.887, 2.135, 10.113], [9.69, 8.95, 19.789], [4.607, 2.421, 15.882], [7.909, 8.299, 14.078], [3.894, 3.112, 17.533], [8.284, 7.109, 12.875], [4.712, 6.391, 12.489], [9.604, 4.967, 17.837], [8.25, 8.843, 17.64], [4.317, 7.337, 15.805], [9.717, 1.183, 19.362], [6.134, 9.703, 17.058], [3.913, 8.455, 17.451], [7.589, 1.013, 17.986], [4.8, 9.02, 15.055]]}, "notes_on_the_results": {"known_limit": "Where our DFT code holds a lanthanide's 4f shell in the core, it uses pslibrary's PAW files with an added f projector. That projector was set by agreement with VASP, so a repeat in VASP isn't wholly independent. "}, "run_times": ["melt and quench of 2 cells with the learned potential PET-MAD, 64 runs (164 atoms): 2,640 to 5,559 s each on 4 vCPUs (AMD EPYC, Intel Xeon).", "r²SCAN relaxation in our DFT code, 128 runs (164 atoms): 117 to 1,167 s each on 16 vCPUs (AMD EPYC, Intel Xeon).", "HSE06 single point in our DFT code, 4 runs (164 atoms): 481 to 775 s each on 16 vCPUs (AMD EPYC, Intel Xeon)."]}